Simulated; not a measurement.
{"formula": "Ba2AgF8", "space_group": "Immm", "property": "relaxed structure and formation energy", "method": {"name": "r²SCAN", "program": "dft", "known_error": "On oxides and halides in our tests, it missed measured formation enthalpies by 0.07 eV per atom and volumes by 1% on average. Its competing phases and elements may have used any of our builds. Put on one zero, their energies agreed within 0.13 meV per atom in nine of ten, but about one magnetic run in fifty ended in another state."}, "notes": ["DFT took every step of the relaxation. No distortion of lower symmetry was looked for, except any that an order of spins or orbitals brings, so the crystal may be unstable against one.", "The hull is built from a list of measured and predicted phases of these elements, in the same method. Most of those were relaxed by a learned potential and then loosely by DFT, which in a few left the potential's cell as it was.", "In our tests the cohesive energies of 22 transition metals missed by 0.4 eV per atom on average, and a compound carries its elements' errors in proportion.", "A label such as F1 counts that element's sites, in the structure's order.", "The formation energy is relative to fcc Ag, bcc Ba and F₂ molecules.", "Its gap is called direct or indirect in the zone of the magnetic cell, which is twice as large as the crystal's primitive cell and folds its bands.", "Where the moments lie on non-metals, the gap in r²SCAN can be far narrower than a hybrid functional's.", "r²SCAN can choose the wrong magnetic order, or give one to a crystal that really has none."], "caution": "Some of these results are doubtful; see the notes after them.", "structure": {"cell": {"a": 4.692, "b": 5.313, "c": 13.539}, "sites": [["Ag", "2a", 0, 0, 0], ["Ba", "4i", 0, 0, 0.3189], ["F", "4h", 0, 0.1891, 0.5], ["F", "4j", 0.5, 0, 0.2204], ["F", "8l", 0, 0.2412, 0.1072]], "relaxed_in": "r²SCAN", "before_relaxation": {"source": "a calculated one from the Alexandria database", "space_group": "Immm", "cell": {"a": 4.768, "b": 5.363, "c": 14.025}, "sites": [["Ag", "2a", 0, 0, 0], ["Ba", "4i", 0, 0, 0.3231], ["F", "4h", 0, 0.1919, 0.5], ["F", "4j", 0.5, 0, 0.2262], ["F", "8l", 0, 0.2421, 0.1066]]}}, "values": {"formation_energy_eV_per_atom": -2.74, "energy_above_hull_meV_per_atom": 40, "cohesive_energy_eV_per_atom": 4.01, "band_gap_eV": 1.46, "gap_is_direct": false, "least_direct_gap_eV": 1.48, "density_g_per_cm3": 5.26, "volume_Å3_per_atom": 15.34, "magnetic_order": "antiferromagnetic", "kind_of_order_is_decided_in_this_method": true, "net_moment_μB_per_formula_unit": 0.0, "dimensions_of_bonding": 3, "is_polar": false, "nearest_neighbours_Å": {"Ag–F": 1.94, "F–F": 2.01, "Ba–F": 2.65}, "neighbours": {"Ag": "8 F (4 at 1.94 and 4 at 2.87 Å) [AgF₄ square, angles 83 to 97°]", "Ba": "12 F at 2.65 to 3.14 Å [distorted BaF₁₂ anticuboctahedron]", "F1": "1 F at 2.01 Å, 2 Ba at 2.65 Å and 2 Ag at 2.87 Å", "F2": "4 Ba (2 at 2.70 and 2 at 2.71 Å)", "F3": "1 Ag at 1.94 Å and 3 Ba (2 at 2.90 and 1 at 3.14 Å)"}, "lowest_mixture_of_other_formulas": [{"formula": "BaAgF6", "space_group": "C2/m", "share_of_atoms": 0.727, "formation_energy_eV_per_atom": -2.253, "structure_is_from": "our own calculations"}, {"formula": "BaF2", "space_group": "Fm-3m", "share_of_atoms": 0.273, "formation_energy_eV_per_atom": -4.183, "structure_is_from": "the Materials Project"}], "energy_above_that_mixture_meV_per_atom": 40, "lower_form_from_a_second_start": {"space_group": "C2/m", "cell": {"a": 6.611, "b": 13.957, "c": 4.661, "beta": 128.6}, "sites": [["Ag", "2a", 0, 0, 0], ["Ba", "4g", 0, 0.334, 0], ["F", "4h", 0, 0.2333, 0.5], ["F", "4i", 0.2322, 0, 0.8283], ["F", "8j", 0.2358, 0.1034, 0.2949]]}}, "notes_on_the_results": {"notes": ["Through its 8 F, Ag shares edges with 2 Ag and 10 Ba. Through its 12 F, Ba shares faces with 6 Ba, edges with 5 Ag and 1 Ba, and corners with 2 Ba.", "Started from a learned potential's guess instead, DFT relaxes the crystal into another form, with space group C2/m and 15.28 Å³ per atom, which is 29 meV per atom lower, and which the energy above the hull doesn't count. That form is antiferromagnetic, with moments of up to 0.38 μB within atomic spheres.", "Neighbours in that form: Ag has 6 F (4 at 1.93 and 2 at 2.13 Å) [AgF₆ octahedron, uneven bonds, angles 79 to 101°]. Ba has 10 F at 2.72 to 2.95 Å [2 more F at 3.46 Å]. F1 has 2 F at 2.66 Å and 4 Ba (2 at 2.72 and 2 at 2.76 Å). F2 has 1 Ag at 2.13 Å and 2 Ba at 2.72 Å. F3 has 1 Ag at 1.93 Å and 2 Ba at 2.73 and 2.95 Å.", "The other values and the later notes are of the crystal, and not of that form.", "Another structure of this formula, one from Alexandria in space group Immm too but with its atoms arranged differently, lies 11 meV per atom above the crystal."]}, "run_times": {"relaxation_and_ground_state": ["The learned potential PET-MAD, first guess at the structure, which DFT may not use (11 atoms): 15 s on 4 vCPUs (AMD EPYC).", "r²SCAN single point, 18 runs: from 4 s (11 atoms, 36 k-points, light settings) to 24 s (22 atoms, 32 k-points, spin-polarised, light settings) on 4 vCPUs (AMD EPYC), summing to 3.8 min.", "r²SCAN single point, 15 runs (spin-polarised): from 9 s (22 atoms, 72 k-points, light settings) to 24 s (22 atoms, 270 k-points) on 16 vCPUs (AMD EPYC), summing to 3.8 min.", "r²SCAN relaxation, 3 runs (spin-polarised): from 10 s (11 atoms, 64 k-points, 6 steps) to 44 s (22 atoms, 128 k-points, 11 steps) on 16 vCPUs (AMD EPYC), summing to 69 s.", "r²SCAN relaxation (11 atoms, 32 k-points, spin-polarised, 5 steps): 13 s on 4 vCPUs (AMD EPYC).", "r²SCAN single point, 5 runs (spin-polarised, light settings): from 21 s (22 atoms, 30 k-points) to 49 s (22 atoms, 32 k-points) on 4 vCPUs (AMD EPYC), summing to 2.4 min.", "r²SCAN single point with band energies, 3 runs (22 atoms, 120 k-points, spin-polarised): from 24 s (bands at 36 k-points) to 39 s (bands at 86 k-points) on 16 vCPUs, summing to 87 s.", "Together these used 2.1 vCPU-hours."]}}